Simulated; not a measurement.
{"formula": "CaYAgSe3", "space_group": "C2/m", "property": "electric field gradients and quadrupole couplings", "method": {"name": "r²SCAN", "program": "dft", "known_error": "In our tests on 74 crystals, 83 quadrupole couplings of various elements lay typically 10% from the measured ones, and within 25% four times in five, though small ones can be far off."}, "notes": ["The gradients are for atoms at rest. Vzz is the tensor's principal value of largest size. A coupling is the size of eQVzz/h, for the isotope's tabulated quadrupole moment Q (Stone, IAEA, INDC(NDS)-0833, 2021). A site's number counts its element's sites in the structure's order.", "The remaining notes are on the crystal's structure and ground state.", "r²SCAN puts Cu's and Ag's filled d levels too high, so such a compound's gap is typically 0.6 to 1.1 eV too narrow, and can close."], "caution": "Some of these results are doubtful; see the notes after them.", "values": {"sites": {"Ag": {"Vzz_1e21_V_per_m2": -5.02, "asymmetry": 0.33}, "Ca": {"Vzz_1e21_V_per_m2": 0.99, "asymmetry": 0.94, "Vzz_axis": "along c", "isotope": "43Ca", "quadrupole_coupling_size_MHz": 0.977, "highest_NQR_line_MHz": 0.19}, "Y": {"Vzz_1e21_V_per_m2": 1.05, "asymmetry": 0.72}, "Se1": {"Vzz_1e21_V_per_m2": 15.1, "asymmetry": 0.09}, "Se2": {"Vzz_1e21_V_per_m2": -12.3, "asymmetry": 0.23}, "Se3": {"Vzz_1e21_V_per_m2": -3.16, "asymmetry": 0.47}, "Se4": {"Vzz_1e21_V_per_m2": 8.01, "asymmetry": 0.06}}}, "structure": {"cell": {"a": 18.019, "b": 4.034, "c": 8.464, "beta": 103.4}, "sites": [["Ag", "4i", 0.0316, 0, 0.7147], ["Ca", "4i", 0.3712, 0, 0.9288], ["Y", "4i", 0.3349, 0, 0.4094], ["Se", "2a", 0, 0, 0], ["Se", "2d", 0, 0.5, 0.5], ["Se", "4i", 0.1712, 0, 0.3519], ["Se", "4i", 0.1839, 0, 0.8377]], "relaxed_in": "r²SCAN", "starting_structure": "a calculated one from the Open Quantum Materials Database"}, "ground_state": {"method": "r²SCAN", "program": "dft", "energy_above_hull_meV_per_atom": 46, "magnetic_order": "none"}, "notes_on_the_results": {"notes": ["Where the asymmetry is near 1, Vzz's sign and axis say little."]}, "run_times": {"this_property": ["r²SCAN single point with electric field gradients (12 atoms, 144 k-points): 25 s on 4 vCPUs (AMD EPYC)."]}}